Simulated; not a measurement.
{"formula": "Mg4RuIrSn2", "space_group": "P-6m2", "property": "electric field gradients and quadrupole couplings", "method": {"name": "r²SCAN", "program": "our DFT code", "known_error": "In our tests on 74 crystals, 83 quadrupole couplings of various elements lay typically 10% from the measured ones, and within 25% four times in five, though small ones can be far off."}, "notes": ["The gradients are for atoms at rest. Vzz is the tensor's principal value of largest size. A coupling is the size of eQVzz/h, for the isotope's tabulated quadrupole moment Q (Stone, IAEA, INDC(NDS)-0833, 2021). A site's number counts its element's sites in the structure's order. The gradients are calculated with harder PAW data than usual, which can change the gradients at elements other than Ir by about a tenth.", "Spin–orbit coupling is left out, which can move the gradients at and beside Ir and Sn. In our tests it moved some heavy elements' by next to nothing, and Bi's in Bi₂Se₃ by over half.", "The gradient at Ir is less sure than the known error says. In our repeats of gradients over 0.3 × 10²¹ V/m² that passed our other checks, our DFT code's and VASP's sizes differed by over a quarter at 17 of 48 sites of Ni and 12 of 44 of Ir, against 4% of all others."], "caution": "Some of these results are doubtful; see the notes after them.", "values": {"sites": {"Mg1": {"Vzz_1e21_V_per_m2": -0.97, "asymmetry": 0.0, "isotope": "25Mg", "quadrupole_coupling_size_MHz": 4.65, "highest_NQR_line_MHz": 1.4}, "Mg2": {"Vzz_1e21_V_per_m2": -0.76, "asymmetry": 0.0, "isotope": "25Mg", "quadrupole_coupling_size_MHz": 3.67, "highest_NQR_line_MHz": 1.1}, "Ru": {"Vzz_1e21_V_per_m2": -3.07, "asymmetry": 0.0, "isotope": "101Ru", "quadrupole_coupling_size_MHz": 34.1, "highest_NQR_line_MHz": 10.2}, "Sn1": {"Vzz_1e21_V_per_m2": 30.9, "asymmetry": 0.0}, "Sn2": {"Vzz_1e21_V_per_m2": 34.0, "asymmetry": 0.0}}}, "structure": {"cell": {"a": 4.543, "c": 8.613}, "sites": [["Mg", "2g", 0, 0, 0.3261], ["Mg", "2h", "1/3", "2/3", 0.1735], ["Ru", "1a", 0, 0, 0], ["Ir", "1d", "1/3", "2/3", 0.5], ["Sn", "1e", "2/3", "1/3", 0], ["Sn", "1f", "2/3", "1/3", 0.5]], "relaxed_in": "r²SCAN", "starting_structure": "a calculated one from the Open Quantum Materials Database"}, "ground_state": {"method": "r²SCAN", "program": "our DFT code", "energy_above_hull_meV_per_atom": 21, "magnetic_order": "none"}, "notes_on_the_results": {"notes": ["At Ir, a coarser mesh of k-points changes the gradient by 24%.", "By Löwdin's projections, Ir's d orbitals hold 8.52 electrons, and dxy + dx²−y² − (dxz + dyz)/2 − dz² is −0.09, with z along the axis of Vzz. These counts move charge from anions to cations, so they compare only between sites with like neighbours, and to about 0.03 electron. A positive imbalance makes Vzz more positive, but uneven p orbitals, which aren't counted, often outweigh it.", "At Mg1, Mg2, Ru, Sn1 and Sn2, a coarser mesh of k-points may change the gradient by up to a quarter, or by 0.04 × 10²¹ V/m² where it is small."]}, "run_times": {"this_property": ["Our DFT code, r²SCAN single point with electric field gradients (8 atoms, 3,240 k-points, 800 eV cutoff): 60 s on 16 vCPUs (AMD EPYC).", "Our DFT code, r²SCAN single point with electric field gradients (8 atoms, 1,568 k-points, 800 eV cutoff): 2.0 min on 4 vCPUs (AMD EPYC).", "Our DFT code, r²SCAN single point (8 atoms, 726 k-points): 25 s on 4 vCPUs (AMD EPYC).", "Together these used 26 vCPU-minutes."]}}